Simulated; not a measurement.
{"formula": "NaHgPO4", "space_group": "Cmcm", "property": "electric field gradients and quadrupole couplings", "method": {"name": "r²SCAN", "program": "dft", "known_error": "These runs use's own PAW data, which differ from the ground state's."}, "notes": ["The gradients are for atoms at rest. Vzz is the tensor's principal value of largest size. A coupling is the size of eQVzz/h, for the isotope's tabulated quadrupole moment Q (Stone, IAEA, INDC(NDS)-0833, 2021). A site's number counts its element's sites in the structure's order.", "Spin–orbit coupling is left out, which can move the gradients at and beside Hg. In our tests it moved some heavy elements' by next to nothing, and Bi's in Bi₂Se₃ by over half.", "We haven't compared a gradient at Hg with measurement, so the known error doesn't cover it.", "The remaining notes are on the crystal's structure and ground state.", "The gap in r²SCAN is typically 20 to 30% too narrow, by our tests."], "caution": "Some of these results are doubtful; see the notes after them.", "values": {"sites": {"Na": {"Vzz_1e21_V_per_m2": -0.63, "asymmetry": 0.97, "isotope": "23Na", "quadrupole_coupling_size_MHz": 1.6, "highest_NQR_line_MHz": 0.916}, "Hg": {"Vzz_1e21_V_per_m2": -44.5, "asymmetry": 0.46, "Vzz_axis": "along c", "isotope": "201Hg", "quadrupole_coupling_size_MHz": 417, "highest_NQR_line_MHz": 215}, "P": {"Vzz_1e21_V_per_m2": -2.4, "asymmetry": 0.88}, "O1": {"Vzz_1e21_V_per_m2": 10.8, "asymmetry": 0.8, "isotope": "17O", "quadrupole_coupling_size_MHz": 6.7, "highest_NQR_line_MHz": 1.83}, "O2": {"Vzz_1e21_V_per_m2": 7.57, "asymmetry": 0.42, "isotope": "17O", "quadrupole_coupling_size_MHz": 4.69, "highest_NQR_line_MHz": 1.36}}}, "structure": {"cell": {"a": 5.858, "b": 9.394, "c": 6.464}, "sites": [["Na", "4a", 0, 0, 0], ["Hg", "4c", 0, 0.3059, 0.25], ["P", "4c", 0, 0.6391, 0.25], ["O", "8f", 0, 0.254, 0.5645], ["O", "8g", 0.2151, 0.5468, 0.25]], "relaxed_in": "r²SCAN", "starting_structure": "a calculated one from the Materials Project"}, "ground_state": {"method": "r²SCAN", "program": "dft", "energy_above_hull_meV_per_atom": 0, "magnetic_order": "none"}, "notes_on_the_results": {"notes": ["Where the asymmetry is near 1, Vzz's sign and axis say little."]}, "run_times": {"this_property": ["r²SCAN single point with electric field gradients (14 atoms, 240 k-points): 18 s on 4 vCPUs (Intel Xeon)."]}}